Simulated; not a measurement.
{"step": "SiH3OC(CF3)(CHC(CF3)(O))* → SiH2OC(CF3)(CHC(CF3)(O))* + H*", "face": "Rh(100)", "about": "Part of a network of reactions for the thermal atomic layer deposition of Rh on itself. The slab was cut from the crystal at rev-vdW-DF2's lattice (a = 3.811 Å), and is 7.6 Å thick, with its lowest 60% of atoms held. In rev-vdW-DF2 its surface energy is 14% above that of the lowest face that was tried, (111). In rev-vdW-DF2's tests of this slab with Cl, CO and an adatom, a finer k-mesh than the energies' moved an energy of adsorption by up to 0.01 eV (0.6%), a wider cell (where the site was the same) by 0.007 eV (0.4%), and more held layers by 0.02 eV (1.1%), where the percentages are of those energies' mean size.", "method": "Plane-wave PAW DFT in our DFT code. rev-vdW-DF2 made the structures and vibrations, from starts that learned potentials proposed, and r²SCAN+rVV10, optB88-vdW and RPBE are single points on those structures. optB88-vdW is close kin to rev-vdW-DF2, so their agreement shows little, and RPBE has no dispersion, so it binds large fragments too weakly. A star marks what is adsorbed. Each fragment is alone in its cell on a clean face, where a film that grows is crowded and rough. Energies are electronic, with no zero-point energy unless they say so. The slab is Rh125, with its lowest 75 atoms held, in a cell of 1.82 nm² by 30 Å, with a dipole correction. Its k-mesh is 2×2 shifted for structures and 3×3 shifted for energies, which are extrapolated from a Gaussian smearing of 0.2 eV. Each energy had a search for lower electronic states. rev-vdW-DF2's also tested for a magnet, and the other methods have spin only where it found one. Wavenumbers are with the slab held still, so by the reduced mass the stretch of a bond to one of its atoms is too low, by up to about half where that atom is much the lighter. Reactants and products are each at their lowest found, and apart, from runs that aren't among those timed here. For a metal complex that any cycle doses, a whole silane, H2, O2, O3 and N2O, that is only among the forms in which it lands from the gas. Free molecules and solids were relaxed in rev-vdW-DF2 too, in cells and meshes of their own, and each method has one cutoff for them and the slab. Atoms count as bonded within 1.22 times the sum of their covalent radii plus 0.1 Å, and hollows of different stacking aren't told apart.", "search": "The learned potential PET-MAD began 18 scans and 40 guesses with the bonds half made, and refined the lowest. Another learned potential climbed from 32 copies of the lowest tops. A second search began from a low pose of SiH3OC(CF3)(CHC(CF3)(O))* that DFT had relaxed. DFT tried 2 of the lowest paths, and a lower one may exist. Moves between sites and conformers are taken to be faster than the step. One calculator jumped between all these structures, which is the likely cause of any warning on its trajectory's energy.", "known_errors": ["Against 15 barriers of small molecules on Ru, Rh, Ir and NiAl, derived from measurements (three are those of functionals that match molecular beams, one of them RPBE), the mean absolute error was 0.41 eV (46% of the mean size) in rev-vdW-DF2, 0.50 (55%) in r²SCAN+rVV10, 0.35 (39%) in optB88-vdW and 0.16 (18%) in RPBE. On average rev-vdW-DF2 put the 7 from the gas 0.56 eV (77%) too low, the 5 splittings on the surface 0.29 eV (31%) too low and the 3 recombinations 0.28 eV (22%) too high. In rev-vdW-DF2, 29 differences between them of over 0.2 eV (0.87 on average) were 58% off, and 86% had the right sign. So rev-vdW-DF2 missed our pass mark (0.2 eV and 25%, with differences under 50% off and 85% right in sign). RPBE met it. Trends between faces are barely tested. No measured case had a halogen, a precursor or a large ligand, or was on Mo or a silicide.", "A random 162 steps were searched again on PET-MAD alone, about three times as hard and from another seed. In rev-vdW-DF2 its top was over 0.1 eV lower (about 14% of a typical barrier) in 24, and that much higher in 11. Only 10 of the lower ones were converged saddles that lead to the products, and those were at most 0.5 eV lower.", "As a test of the program alone, VASP made r²SCAN+rVV10 single points on the same structures for 1099 steps of smaller fragments without spin. Its barriers differed from our DFT code's by a mean 0.004 eV (0.6% of their mean size), and by at most 0.03."], "outcome": "The top is a saddle that was converged on DFT's forces, with a negative curvature along its mode. DFT relaxations from its two sides gave the structures before and after it. Those could stop at 0.05 eV/Å, so either may be a shelf and no true minimum. The saddle's mode hardly changes the reacting Si–H distance, so it's mainly another motion, such as a turn, a slide or an approach to the slab.", "top_above_the_reactants_eV": {"rev-vdW-DF2": 0.13, "r²SCAN+rVV10": 0.11, "optB88-vdW": 0.17, "RPBE": 0.17, "range": "0.06 eV, 41% of their mean size (0.06 eV without RPBE)"}, "top_above_the_free_molecule_eV": {"rev-vdW-DF2": -2.57, "r²SCAN+rVV10": -3.28, "optB88-vdW": -2.62, "RPBE": -0.23, "range": "3.05 eV, 140% of their mean size (0.71 eV without RPBE)", "signs": "agree"}, "reaction_energy_eV": {"rev-vdW-DF2": -1.14, "r²SCAN+rVV10": -1.3, "optB88-vdW": -1.0, "RPBE": -1.05, "range": "0.30 eV, 27% of their mean size (0.30 eV without RPBE)", "signs": "agree"}, "rates": {"about": "By transition-state theory, at kT/h over the highest in free energy of the top and the two sides, with no tunnelling, diffusion or count of equivalent paths. Where two fragments meet, a constant is per site, and is to be multiplied by both coverages. The adsorbate's atoms vibrate harmonically on a rigid slab, with imaginary modes and those under 50 cm⁻¹ raised to that, which understates the entropy of what is loosely bound.", "°C": [200, 300, 400], "forward": {"rev-vdW-DF2_zero_point_change_to_the_top_eV": -0.06, "rev-vdW-DF2_prefactor_over_the_top_at_300_°C_per_s": "7.2e+12", "log10_rate_constant_per_s": {"rev-vdW-DF2": [12.1, 12.3, 12.4], "r²SCAN+rVV10": [12.3, 12.4, 12.5], "optB88-vdW": [11.6, 11.9, 12.1], "RPBE": [11.6, 11.9, 12.1], "range": [0.7, 0.5, 0.4], "range_without_RPBE": [0.7, 0.5, 0.4]}}, "backward": {"rev-vdW-DF2_zero_point_change_to_the_top_eV": 0.02, "rev-vdW-DF2_prefactor_over_the_top_at_300_°C_per_s": "1.2e+13", "log10_rate_constant_per_s": {"rev-vdW-DF2": [-0.6, 1.8, 3.5], "r²SCAN+rVV10": [-2.2, 0.5, 2.4], "optB88-vdW": [0.4, 2.6, 4.2], "RPBE": [-0.2, 2.2, 3.8], "range": [2.6, 2.1, 1.8], "range_without_RPBE": [2.6, 2.1, 1.8]}}, "from_the_gas": {"about": "Of an ideal gas that is trapped at every collision, and then either leaves or takes this step, on 15 sites a nm².", "collisions_per_site_and_s_at_10_Pa": [5200.0, 4800.0, 4400.0], "log10_chance_per_collision": {"rev-vdW-DF2": [0.0, 0.0, 0.0], "r²SCAN+rVV10": [0.0, 0.0, 0.0], "optB88-vdW": [0.0, 0.0, 0.0], "RPBE": [-4.1, -4.5, -4.8], "range": [4.1, 4.5, 4.8], "range_without_RPBE": [0.0, 0.0, 0.0]}}}, "in_rev-vdW-DF2": {"apart": {"SiH3OC(CF3)(CHC(CF3)(O))*": "O to 1 Rh (×2); C to 1 Rh (×2); C to 2 Rh", "H*": "H to 2 Rh", "SiH2OC(CF3)(CHC(CF3)(O))*": "O to 1 Rh (×2); C to 1 Rh (×2); C to 2 Rh; Si to 2 Rh"}, "along_the_path": {"before": {"eV_against_the_top_on_the_structures_mesh": -0.12, "parting_Si7–H10_Å": 1.49, "bonded": "O to 1 Rh (×2); C to 1 Rh (×2); C to 2 Rh"}, "top": {"eV_against_the_top_on_the_structures_mesh": 0.0, "parting_Si7–H10_Å": 1.58, "bonded": "O to 1 Rh (×2); C to 1 Rh (×2); C to 2 Rh; Si to 1 Rh; H to 1 Rh"}, "after": {"eV_against_the_top_on_the_structures_mesh": -0.97, "parting_Si7–H10_Å": 2.86, "bonded": "O to 1 Rh (×2); C to 1 Rh (×2); C to 2 Rh; Si to 2 Rh; H to 2 Rh"}}, "at_the_top": {"bonds_to_the_slab_Å": {"O1–Rh(s)": [2.02], "C2–Rh(s)": [2.14], "C3–Rh(s)": [2.36, 2.41], "C5–Rh(s)": [2.08], "O6–Rh(s)": [2.14], "Si7–Rh(s)": [3.03], "H10–Rh(s)": [1.86]}, "own_bonds_Å": {"O1–C2": 1.34, "C2–C3": 1.47, "C3–C5": 1.45, "C5–O6": 1.42, "O6–Si7": 1.69, "Si7–H8": 1.48, "Si7–H9": 1.48, "Si7–H10": 1.58, "C5–C11": 1.52, "C11–F12": 1.36, "C11–F13": 1.37, "C11–F14": 1.34, "C2–C15": 1.54, "C15–F16": 1.35, "C15–F17": 1.36, "C15–F18": 1.36}, "bader_charge_e": -0.71, "bader_charges_e": {"O1": -0.99, "C2": 0.6, "C3": -0.1, "C5": 0.43, "O6": -1.33, "Si7": 2.73, "C11": 1.75, "F12": -0.64, "F13": -0.61, "F14": -0.64, "C15": 1.73, "F16": -0.64, "F17": -0.61, "F18": -0.64}, "work_function_eV": {"clean": 5.37, "with_it": 5.24}, "d_band_centre_of_the_bonded_atoms_when_clean_eV": -1.69, "largest_move_of_a_slab_atom_Å": 0.18, "wavenumbers_cm-1": "78i 35 39 53 57 59 63 72 91 138 181 197 218 237 268 285 297 306 366 380 403 458 485 508 511 547 585 593 633 646 658 682 725 769 790 826 887 892 954 972 992 1040 1059 1088 1113 1163 1172 1209 1226 1371 1606 2187 2216 3080", "structure_Å": "O1 0.00 0.00 2.00; C2 1.34 -0.06 2.07; C3 2.04 -1.35 2.08; H4 3.03 -1.33 2.53; C5 1.40 -2.66 2.10; O6 -0.01 -2.74 2.04; Si7 -1.51 -2.72 2.81; H8 -1.82 -4.11 3.22; H9 -1.49 -1.74 3.92; H10 -2.62 -2.20 1.82; C11 1.91 -3.65 3.13; F12 1.52 -4.92 2.86; F13 1.38 -3.35 4.36; F14 3.25 -3.63 3.25; C15 1.89 0.97 3.06; F16 3.25 0.98 3.11; F17 1.45 0.68 4.32; F18 1.48 2.23 2.78; Rh(s) -0.52 0.05 0.05; Rh(s) 2.20 0.04 0.12; Rh(s) 2.21 -2.73 0.17; Rh(s) -0.49 -2.72 -0.04; Rh(s) -3.18 -2.69 0.11"}}, "notes": ["SiH3OC(CF3)(CHC(CF3)(O))* is taken as it lands from the gas, with no full bond from its Si to the slab. A form with one may be much lower, and may be the one in which it lands on another face.", "Whatever has over nine atoms other than H is in a wider cell than the rest. Each energy is taken against its own cell's clean slab."], "doubts": ["Some of these results are doubtful; see the notes after them."], "notes_on_the_results": {"doubts": ["On PET-MAD the molecule broke as it landed in 92 of 112 tries, so it probably also has a faster way to split than this one."]}, "run_times": ["a search for a fragment's poses with the learned potential PET-MAD (143 atoms): 2,786 s on 16 vCPUs (AMD EPYC).", "a search for a step's saddles with the learned potential PET-MAD, 2 runs (143 atoms): 2,918 to 3,791 s each on 16 vCPUs (AMD EPYC, Intel Xeon).", "rev-vdW-DF2 search for a saddle and its ends in our DFT code, with the learned potential PET-MAD choosing the steps, 2 runs (143 atoms): 2,740 to 4,692 s each on 16 vCPUs (AMD EPYC, Intel Xeon).", "rev-vdW-DF2 relaxation of a slab in our DFT code (125 atoms): 209 s on 16 vCPUs (Intel Xeon).", "a run of our DFT code that needed more memory, 2 runs (125 to 143 atoms): 239 to 249 s each on 16 vCPUs (AMD EPYC).", "rev-vdW-DF2 single point on a slab in our DFT code, with a search for lower electronic states, 2 runs (125 to 143 atoms): 487 to 1,079 s each on 32 vCPUs (AMD EPYC, Intel Xeon).", "r²SCAN+rVV10 single point on a slab in our DFT code, with a search for lower electronic states, 2 runs (125 to 143 atoms): 538 to 852 s each on 16 vCPUs (AMD EPYC, Intel Xeon).", "optB88-vdW single point on a slab in our DFT code, with a search for lower electronic states, 2 runs (125 to 143 atoms): 173 to 238 s each on 16 vCPUs (AMD EPYC).", "RPBE single point on a slab in our DFT code, with a search for lower electronic states, 2 runs (125 to 143 atoms): 144 to 166 s each on 16 vCPUs (AMD EPYC).", "rev-vdW-DF2 single point on a slab in our DFT code, with a search for lower electronic states (125 atoms): 90 s on 16 vCPUs (AMD EPYC).", "searches for saddles and their ends with a learned potential, and not DFT (143 atoms): 8 s on one shared H100.", "rev-vdW-DF2 force constants of an adsorbate by finite differences in our DFT code, 3 runs (143 atoms): 1,733 to 2,473 s each on 16 vCPUs (AMD EPYC, Intel Xeon)."]}